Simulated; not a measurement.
{"formula": "Ti3Mn2Al3", "space_group": "Immm", "property": "orbital make-up of the electronic states", "method": {"name": "r²SCAN, with Löwdin's projections of the states", "program": "our DFT code", "known_error": "In our tests on 61 crystals, our DFT code and VASP agreed within 0.05 eV on a centre and 1 point on a share nine times in ten, but another choice of orbitals often changes a share by 10 to 60% of itself, and typically moves a centre by 0.1 eV, or by 0.3 for an early metal's d and 0.7 for a metal's p."}, "notes": ["Our DFT code projects the states on free atoms' orbitals, made orthogonal by Löwdin's method, and our own script averages over energy, so counts and shares are approximate.", "A shell's centre is the mean energy of the middle 80% of its filled states, over all its element's atoms, and its marks are the means around their 10% and 90% points. Its count includes its share of the bonds, so a formally empty shell has one too.", "Energies are from the Fermi level, and states are counted down to −12 eV, or −17 for Ti 3d and Al 3p. A shell may have gaps between its marks, so its centre is a mean and needn't be a level. Weight in a distant band can pull a mark far out, and the centre too.", "Densities of states are of both spins, and are converged to about 5%, except beside narrow peaks and in dips. Those at the Fermi level are averaged over about 0.1 eV, so beside a steep edge they take in its tail.", "The rest of the states lies in shells that aren't named, such as most elements' outer s, or in no orbital, as between the atoms. Most metals' empty p shells aren't projected on, so their neighbours' counts and shares take in part of that weight.", "The remaining notes are on the crystal's structure and ground state.", "r²SCAN can give a metal moments that are too large, or that the real one lacks, and can choose the wrong order."], "caution": "The crystal's structure or ground state is in some doubt; see the notes after the results.", "structure": {"cell": {"a": 3.948, "b": 3.998, "c": 15.534}, "sites": [["Ti", "2a", 0, 0, 0], ["Ti", "4j", 0.5, 0, 0.1302], ["Mn", "4i", 0, 0, 0.247], ["Al", "2c", 0.5, 0.5, 0], ["Al", "4j", 0.5, 0, 0.3659]], "relaxed_in": "r²SCAN", "starting_structure": "a calculated one from the Alexandria database"}, "values": {"filled_shells": {"Ti 3d": {"electrons_per_atom": 3.0, "centre_eV": -1.52, "lower_mark_eV": -4.0, "upper_mark_eV": -0.3}, "Mn 3d": {"electrons_per_atom": 5.8, "centre_eV": -2.33, "lower_mark_eV": -3.8, "upper_mark_eV": -0.7}, "Al 3p": {"electrons_per_atom": 2.5, "centre_eV": -2.93, "lower_mark_eV": -6.1, "upper_mark_eV": -0.8}}, "states_at_the_fermi_level_per_eV_per_atom": 0.6, "mean_states_per_eV_per_atom_in_ranges_from_the_fermi_level": {"−1.5 to 0 eV": 0.86, "−0.3 to 0 eV": 0.69, "0 to 0.3 eV": 0.52, "0 to 1.5 eV": 0.74}, "shares_at_the_fermi_level_percent": {"Ti 3d": 56, "Mn 3d": 24, "Al 3p": 13, "the rest": 7}, "states_at_the_fermi_level_per_eV_per_atom_of_its_element": {"Ti 3d": 0.9, "Mn 3d": 0.58, "Al 3p": 0.21}}, "ground_state": {"method": "r²SCAN", "program": "our DFT code", "energy_above_hull_meV_per_atom": 37, "magnetic_order": "ferrimagnetic"}, "notes_on_the_results": {"notes": ["Within 1.5 eV of the Fermi level the density of states, per eV and atom and averaged over about 0.1 eV, is highest (1.02) at −1.15 eV. Within 1.5 eV of the Fermi level it is lowest (0.48) at +0.25 eV.", "The remaining notes are on the crystal's structure and ground state.", "In its magnetic order, a distortion shifts atoms by up to 0.02 Å, which is averaged out in the structure that is given."]}, "run_times": {"this_property": ["Our DFT code, r²SCAN single point with density of states (16 atoms, 243 k-points, 1,445-point k-mesh for the density of states, spin-polarised): 75 s on 16 vCPUs (AMD EPYC)."]}}